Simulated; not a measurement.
{"formula": "CaSe", "space_group": "Fm-3m", "property": "barrier to an ion's migration", "of": {"ion": "Ca", "charge": 2, "mechanism": "interstitial", "path": "the easiest"}, "method": {"name": "r²SCAN+rVV10 in a supercell, on paths from nudged elastic bands in the learned potential PET-MAD", "program": "The DFT code, with UPET 0.3.1 and ASE 3.30 for the paths", "known_error": "For insulators' own interstitials we have compared only four barriers with measurements, and plain r²SCAN was 0.2 to 0.4 eV too low for F in three fluorites, and 0.06 for Ag in AgBr."}, "notes": ["The barrier is the least energy, above the lowest form of one isolated interstitial, at which the hops that were found join into an endless path. The energy to make the interstitial, its binding to other defects, and zero-point motion are left out.", "The supercell has 54 atoms and repeats every 12.5 Å, with the crystal's lattice held. The interstitial is made by adding Ca²⁺, against a uniform background charge, so no polaron goes with it.", "Within one search, any second potential only recalculates the energies, with no atom moved, and its figures aren't given here.", "Fixed settings of the search for hops, unless a run says otherwise: BFGS relaxes the defect's forms to 0.015 eV/Å or for 150 steps, whichever comes first. Each hop is first relaxed halfway along, in up to 5 of the roomiest ways past the atoms in between. Only hops that may bear on a barrier, and a few more, get a band, by one of those ways. Another way gets one only if its middle lies below that band's top, so a lower way can be missed. A band starts with 5 to 9 images between its ends, and has springs of 1 eV/Å² and the improved tangent. FIRE moves it to 0.3 eV/Å or for 25 steps, and then, with its top image climbing and looser limits for the others, to 0.04 eV/Å or for 80 steps. A band that passes a resting place is split there. A top image that hasn't settled is then moved on its own, by BFGS. A hop is given up if its ends relax to other places, if over 0.12 eV/Å is left on its top image, or if an atom jumps over 2.2 Å between images. In a larger cell BFGS relaxes each form and saddle to 0.01 eV/Å or for 110 steps, with a saddle kept from moving along its unstable mode, or along its band if none is found. It counts as lost there if its fastest atom's distance to one of its 4 nearest neighbours changes by over 0.3 Å. Any band still running 120 minutes into the search is stopped, and so is any relaxation at 180 minutes.", "Fixed settings of the denser bands in PET-MAD: up to 12 hops that still have no saddle, and may decide the easiest path or the barrier that was asked for, get such bands from two starts, and keep the lower. Those have 7 to 35 images between their ends, whatever number the run has set, and springs of 5 eV/Å². FIRE moves them whole for up to 250 steps, and only then do their top images climb, by BFGS. They are given up 220 minutes into the search, and in this potential the search's other two limits on time are 180 minutes longer than usual.", "Fixed settings of DFT's correction of a hop: it takes up to 10 quasi-Newton steps, which start from the potential's force constants and move no atom over 0.2 Å. They end once the next is predicted to change the energy by under 0.02 eV, or 0.06 after the last that is allowed, and that change is added. A saddle whose first forces reach 0.15 eV/Å (rms) is also tested by a step off it, if any step is left.", "The remaining notes are on the crystal's structure and ground state.", "The gap in r²SCAN+rVV10 is typically 20 to 30% too narrow, by our tests."], "caution": "Some of these results are doubtful; see the notes after them.", "values": {"barrier_eV": 0.93, "path_crosses_the_crystal": "in all three directions", "hops_calculated_in_DFT": [{"between": "two like interstitial sites", "atoms_move_by_Å": [2.56, 2.56], "saddle_above_the_lowest_form_eV": 0.93}, {"between": "two like interstitial sites", "length_Å": 2.95, "direction": "along ⟨100⟩", "saddle_above_the_lowest_form_eV": 0.99}, {"between": "two like interstitial sites", "atoms_move_by_Å": [2.56, 2.56], "saddle_above_the_lowest_form_eV": 1.06}], "neighbours_of_the_ion_that_moves_farthest": {"at_the_limiting_saddle": "3 Se at 2.63 Å and 4 Ca at 3.01 to 3.28 Å", "nearest_other_atom_there": "Se at 3.38 Å", "nearest_Se_there_had_they_not_moved": "2.42 Å"}, "by_the_learned_potential_alone": {"barrier_without_size_correction_eV": null, "energies_along_the_limiting_hop_without_size_correction_eV": [0.0, 0.17, 0.71, 1.0, 0.64, 0.16, 0.0], "limiting_hop_bows_by_Å": 0.0}}, "structure": {"cell": {"a": 5.908}, "sites": [["Ca", "4a", 0, 0, 0], ["Se", "4b", 0.5, 0.5, 0.5]], "relaxed_in": "r²SCAN+rVV10", "starting_structure": "a measured one from the Crystallography Open Database"}, "ground_state": {"method": "r²SCAN+rVV10", "program": "dft", "energy_above_hull_meV_per_atom": 0, "magnetic_order": "none"}, "notes_on_the_results": {"notes": ["The potential's own figures, the hops' lengths and the neighbours at the saddle come from structures that the learned potential PET-MAD relaxed and DFT didn't. The potential was trained on r²SCAN, and has no notion of charge.", "As the potential relaxes it in this supercell, without DFT, the interstitial is at (0.25, 0.25, 0.25), with 4 Se at 2.63 Å and 4 Ca at 2.97 Å.", "For the lowest interstitial, the limiting saddle and the other saddles, DFT's energy is that of a structure which the potential relaxed and DFT didn't, since DFT's forces on it were already small.", "The barrier isn't corrected for the strain between the defect and its periodic copies, which is often worth 0.1 eV. The potential's correction, from a cell of 324 atoms (21.7 Å), wasn't applied, since its energies shift there against each other by up to 0.31 eV, which is more than strain would explain, so the cell's size may matter more than usual. With the larger cell's energies, the potential's own barrier would go from 1.00 to 0.77 eV. No elastic band was run there, and its forms and saddles were only relaxed again, so one of them may have turned into another. By a sum over point charges, the charge's interaction with its copies makes the barrier too high by about 0.4 eV divided by the static permittivity, which wasn't calculated.", "On the potential's interstitial and saddle, r²SCAN+rVV10 found forces of 0.04 eV/Å (rms), for which the change from relaxing, under 0.02 eV, was only estimated.", "The potential's own barrier has no value, since the top of a hop that may decide the barrier changes from 1.07 to 0.77 eV between supercells of 54 and 324 atoms. Taken as they stand, its energies give 1.00 eV in this supercell.", "The search follows a limited number of forms and hops, and can miss a lower path. Of 5 candidate hops, 4 were followed to a saddle, and 1 of those proved to be several hops in a row. The search dropped 1 of the 5 beforehand, for lying over about 5 eV halfway or for sliding to another resting place."]}, "run_times": {"this_property": ["The learned potential PET-MAD, relaxations and nudged elastic bands for an interstitial's hops, then single points of the smaller cell in PET-OMat (55 atoms, at least 4 paths, minima and saddles relaxed again with 325 atoms): 3.4 min on 16 vCPUs (AMD EPYC).", "The learned potential PET-MAD, finite-difference Hessian to precondition DFT's steps, 4 runs (55 atoms): 43 to 60 s each on 4 vCPUs (AMD EPYC), summing to 3.3 min.", "r²SCAN+rVV10 single point, 4 runs (55 atoms, 1 k-point, charged cell): 26 to 31 s each on 4 vCPUs (AMD EPYC), summing to 1.9 min.", "Together these used 74 vCPU-minutes."]}}